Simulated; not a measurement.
{"formula": "LaCo3Cr4O12", "space_group": "Im-3", "property": "a calculation that gave no result", "of": {"calculation": "magnetocrystalline anisotropy", "settings": {"functional": "r2SCAN", "self-consistent": false}}, "method": {"name": "magnetocrystalline anisotropy, for the crystal as relaxed in r²SCAN+U (U = 2.3 eV on Co and 1 eV on Cr)", "program": "dft"}, "notes": ["The remaining notes are on the crystal's structure and ground state.", "In our tests on oxides, the gap in r²SCAN with a U missed measured ones by 0.5 eV on average, and was about as often too wide as too narrow.", "r²SCAN+U can choose the wrong magnetic order, or give one to a crystal that really has none."], "structure": {"cell": {"a": 7.349}, "sites": [["La", "2a", 0, 0, 0], ["Co", "6b", 0, 0.5, 0.5], ["Cr", "8c", 0.25, 0.25, 0.25], ["O", "24g", 0, 0.1746, 0.312]], "relaxed_in": "r²SCAN+U (U = 2.3 eV on Co and 1 eV on Cr)", "starting_structure": "a calculated one from the Alexandria database"}, "ground_state": {"method": "r²SCAN+U", "program": "dft", "energy_above_hull_meV_per_atom": 62, "magnetic_order": "antiferromagnetic"}, "notes_on_the_results": {"notes": ["The anisotropy is not settled, since the spins' response to spin–orbit coupling comes out unstable. An unstable response may be the method's fault, or the calculated collinear order may be no minimum."]}, "run_times": {"this_calculation": ["r²SCAN single point with force-theorem magnetic anisotropy, stopped by an error, 3 runs (40 atoms, 3×3×3 k-mesh, spin-polarised): 64 to 99 s each on 16 vCPUs (AMD EPYC), summing to 3.8 min."]}}